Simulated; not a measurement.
{"formula": "VAs", "space_group": "Cmcm", "property": "altermagnetism and spin splitting", "method": {"name": "r²SCAN", "program": "dft", "known_error": "Its classing of a given order agreed with a second analysis for all 137 antiferromagnets in our tests, so it is as sure as the calculated order and structure."}, "notes": ["These values belong to the calculated collinear order, which may well not be the real one, and another order would have others.", "The remaining notes are on the crystal's structure and ground state.", "A non-collinear magnetic order, of which none was calculated, may be lower.", "r²SCAN can give a metal moments that are too large, or that the real one lacks, and can choose the wrong order.", "r²SCAN's large moments on V made several metals' volumes over 5% too large in our tests."], "caution": "The crystal's structure or ground state is in some doubt; see the notes after the results.", "values": {"is_altermagnet": false, "largest_spin_moment_within_a_sphere_μB": 1.56, "best_other_order_less_best_altermagnet_meV_per_magnetic_atom": -221}, "structure": {"cell": {"a": 3.453, "b": 6.127, "c": 6.186}, "sites": [["V", "4a", 0, 0, 0], ["As", "4c", 0, 0.3328, 0.25]], "relaxed_in": "r²SCAN", "starting_structure": "a calculated one from the Materials Project"}, "ground_state": {"method": "r²SCAN", "program": "dft", "energy_above_hull_meV_per_atom": 0, "magnetic_order": "antiferromagnetic"}, "notes_on_the_results": {"notes": ["In the calculated order, spins are parallel out to 3.45 Å, and opposed in all of the V–V pairs at 3.52 Å and in none at 4.64 Å. The real crystal's pattern can be another.", "It isn't an altermagnet, since a translation takes one spin's atoms to the other's, which makes the two spins' bands the same at every k-point. Of the orders that were searched, the best altermagnet lies 221 meV per V higher. That compares the best order of each sort on the structure and k-points of the search's rougher runs, and so leaves out what each gains by relaxing.", "The remaining notes are on the crystal's structure and ground state.", "The crystal's relaxation moved far from the starting structure.", "The crystal's relaxation began in space group Pnma with 8 atoms in the primitive cell, and ended within 0.03 Å of the higher symmetry of space group Cmcm."]}}